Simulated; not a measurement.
{"formula": "Cu2MgF6", "space_group": "Pnnm", "property": "dielectric response", "method": {"name": "r²SCAN finite displacements for the vibrations and the Born charges, by forces and Berry phases, and HSE06 perturbation theory for the electronic permittivity, at 0 K, in its magnetic order", "program": "dft", "known_error": "In our tests of this method on magnetic insulators in which HSE06 gave a value, most of them with a U, the electronic permittivity was typically 5% from the measured one (12 crystals, whose mean errors reached 10%), and the static one typically 7% (15, many measured at room temperature, whose mean errors reached 21%)."}, "notes": ["Perturbation theory here doesn't take r²SCAN with spin, so the electronic permittivity is HSE06's, on the same structure.", "The indices and the reflectance, at normal incidence, hold well below the gap and above the vibrations, and the polarisability is by Clausius and Mossotti's relation. A single permittivity is a mean over directions, and the single index and the reflectance follow from the mean electronic permittivity. The principal indices are listed lowest first, and the birefringence is their spread.", "Tensors have x along a and y in the plane of a and b, and a Born tensor is that of the atom at its site's listed position, with a row for each direction of the field. An element's sites are numbered in the structure's order.", "The listed frequencies are harmonic, at Γ and transverse, with each degenerate set given once. Stability away from Γ wasn't calculated.", "The remaining notes are on the crystal's structure and ground state.", "r²SCAN can choose the wrong magnetic order, or give one to a crystal that really has none."], "caution": "Some of these results are doubtful; see the notes after them.", "structure": {"cell": {"a": 4.578, "b": 5.567, "c": 8.366}, "sites": [["Cu", "4e", 0, 0, 0.181], ["Mg", "2c", 0, 0.5, 0], ["F", "4g", 0.1855, 0.1673, 0], ["F", "8h", 0.2487, 0.1403, 0.3335]], "relaxed_in": "r²SCAN", "starting_structure": "a calculated one from the Alexandria database"}, "values": {"static_permittivity": 5.66, "electronic_permittivity": 2.21, "ionic_permittivity": 3.45, "refractive_index": 1.49, "principal_refractive_indices": [1.459, 1.482, 1.521], "birefringence": 0.062, "reflectance_below_the_gap": 0.038, "electronic_polarisability_Å3_per_formula_unit": 7.33, "static_permittivity_tensor": [[5.95, 0, 0], [0, 5.98, 0], [0, 0, 5.07]], "electronic_permittivity_tensor": [[2.13, 0, 0], [0, 2.2, 0], [0, 0, 2.31]], "born_charges_e": [{"site": "Cu", "mean": 2.05, "tensor": [[1.87, -0.05, 0], [0.1, 1.84, 0], [0, 0, 2.43]]}, {"site": "Mg", "mean": 2.14, "tensor": [[2.0, 0.37, 0], [-0.15, 2.15, 0], [0, 0, 2.27]]}, {"site": "F1", "mean": -1.03, "tensor": [[-0.66, -0.01, 0], [-0.06, -0.99, 0], [0, 0, -1.44]]}, {"site": "F2", "mean": -1.05, "tensor": [[-1.11, -0.16, -0.48], [-0.25, -0.96, -0.18], [-0.35, -0.03, -1.06]]}], "infrared_active_frequencies_cm-1": [108, 111, 138, 144, 180, 209, 228, 230, 232, 247, 322, 325, 359, 373, 382, 389, 404, 445, 495, 500, 535], "permittivity_that_each_adds": [0.03, 0.3, 0.44, 0.18, 0.35, 0.31, 0.04, 0.0, 0.24, 0.0, 0.02, 0.03, 0.16, 0.17, 0.37, 0.15, 0.25, 0.0, 0.22, 0.02, 0.16], "other_optical_frequencies_cm-1": [71, 113, 119, 129, 146, 156, 157, 197, 207, 208, 218, 241, 248, 257, 262, 266, 276, 280, 286, 309, 319, 332, 423, 428, 452, 472, 480, 518, 540, 577], "highest_polar_longitudinal_frequency_cm-1": 629}, "ground_state": {"method": "r²SCAN", "program": "dft", "energy_above_hull_meV_per_atom": 51, "magnetic_order": "antiferromagnetic"}, "notes_on_the_results": {"notes": ["Of the 3.45 that the ions add to the mean permittivity, 0.44 comes from the vibration at 138 cm⁻¹ (kinetic energy 63% F and 33% Cu), 0.37 from that at 382 cm⁻¹ (72% F and 27% Cu) and 0.35 from that at 180 cm⁻¹ (69% F and 21% Cu). The lowest vibration that adds 0.1 or more is at 111 cm⁻¹ (64% Cu, 22% F and 13% Mg), and adds 0.30. The polar vibrations' mean frequency, weighted by what each adds and taken over inverse squares, is 196 cm⁻¹.", "The lowest optical vibration's kinetic energy is 57% F and 43% Cu, and the highest one's 82% F and 18% Cu.", "Where the gap without exact exchange is narrow or closed, as it is here, HSE06's electronic permittivity can be far off.", "The structure's symmetry forbids piezoelectricity.", "For comparison, the crystal was relaxed again and calculated wholly in PBEsol, with a U of 7 eV on Cu. Its volume there is 0.6% larger. Its gap on the k-mesh is then 3.51 eV. That gives a mean electronic permittivity of 2.45 and a static one of 6.32, with the lowest vibration at 69 cm⁻¹. That relaxation, and any run in PBEsol with phonons or Berry phases, count in this record's times, but not in its values.", "The remaining notes are on the crystal's structure and ground state.", "Without a U, the gap in r²SCAN of a compound with moments on an open d shell can be several times too narrow."]}, "run_times": {"this_property": ["r²SCAN finite-difference Γ-point phonons with their ground state (18 atoms, 108 k-points, spin-polarised): 11 min on 16 vCPUs (Intel Xeon).", "r²SCAN single point with Berry-phase polarisation, 16 runs (18 atoms, 280 k-points, spin-polarised): 22 s to 2.7 min each on 16 vCPUs, summing to 16 min.", "HSE06 single point (18 atoms, 36 k-points, spin-polarised): 1.7 min on 16 vCPUs (Intel Xeon).", "HSE06 DFPT permittivity and Born charges with their ground state (18 atoms, 36 k-points, further k-points of its own for the field's response, spin-polarised): 6.9 min on 32 vCPUs (Intel Xeon).", "PBEsol+U single point, 5 runs (18 atoms, spin-polarised): from 11 s (24 k-points, light settings) to 56 s (180 k-points) on 4 vCPUs (AMD EPYC), summing to 2.0 min.", "PBEsol+U search for the lowest filling of the orbitals, 2 runs (18 atoms, 18 k-points, spin-polarised, light settings): 12 to 36 s each on 4 vCPUs (AMD EPYC).", "PBEsol+U relaxation (18 atoms, 48 k-points, spin-polarised, 6 steps): 15 s on 16 vCPUs (AMD EPYC).", "PBEsol+U single point with band energies, 4 runs (18 atoms, 180 k-points, spin-polarised): from 20 s (bands at 22 k-points) to 29 s (bands at 56 k-points) on 16 vCPUs (AMD EPYC), summing to 91 s.", "PBEsol+U single point with band energies (18 atoms, 180 k-points, bands at 5 k-points, spin-polarised): 43 s on 4 vCPUs (AMD EPYC).", "PBEsol+U DFPT Γ-point phonons, permittivity and Born charges with their ground state (18 atoms, 48 k-points, further k-points of its own for the field's response, spin-polarised): 71 s on 16 vCPUs (AMD EPYC).", "Together these used 12 vCPU-hours."]}}